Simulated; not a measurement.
{"formula": "Ag5In2F12", "space_group": "C2/m", "property": "orbital make-up of the electronic states", "method": {"name": "r²SCAN, with Löwdin's projections of the states", "program": "our DFT code", "known_error": "In our tests on 61 crystals, our DFT code and VASP agreed within 0.05 eV on a centre and 1 point on a share nine times in ten, but another choice of orbitals often changes a share by 10 to 60% of itself, and typically moves a centre by 0.1 eV, or by 0.3 for an early metal's d and 0.7 for a metal's p."}, "notes": ["Our DFT code projects the states on free atoms' orbitals, made orthogonal by Löwdin's method, and our own script averages over energy, so counts and shares are approximate.", "A shell's centre is the mean energy of the middle 80% of its filled states, over all its element's atoms, and its marks are the means around their 10% and 90% points. Its count includes its share of the bonds, so a formally empty shell has one too.", "What a shell has below the lowest energy that is counted, as in the 2s bands of N, O and F, is left out, so its count can be short.", "Energies are from the valence-band top, and states are counted down to −12 eV, or −17 for In 5s. A shell may have gaps between its marks, so its centre is a mean and needn't be a level. Weight in a distant band can pull a mark far out, and the centre too.", "The shares of the highest filled and the lowest empty state are means over any states that are degenerate with them. Those within 0.3 eV can differ, since a flatter band nearby can outweigh that state.", "The rest of the states lies in shells that aren't named, such as most elements' outer s, or in no orbital, as between the atoms. Most metals' empty p shells aren't projected on, so their neighbours' counts and shares take in part of that weight.", "These states are calculated without spin–orbit coupling, which would split In 5p.", "The remaining notes are on the crystal's structure and ground state.", "r²SCAN can choose the wrong magnetic order, or give one to a crystal that really has none."], "caution": "The crystal's structure or ground state is in some doubt; see the notes after the results.", "values": {"filled_shells": {"Ag 4d": {"electrons_per_atom": 9.8, "centre_eV": -1.61, "lower_mark_eV": -4.1, "upper_mark_eV": -0.6}, "In 5s": {"electrons_per_atom": 0.4, "centre_eV": -6.99, "lower_mark_eV": -7.3, "upper_mark_eV": -5.5}, "In 5p": {"electrons_per_atom": 0.5, "centre_eV": -5.35, "lower_mark_eV": -5.9, "upper_mark_eV": -3.7}, "F 2p": {"electrons_per_atom": 5.6, "centre_eV": -4.22, "lower_mark_eV": -5.8, "upper_mark_eV": -2.3}}, "shares_within_0.3_eV_of_the_valence_band_top_percent": {"Ag 4d": 62, "F 2p": 34, "the rest": 3}, "shares_within_0.3_eV_of_the_conduction_band_bottom_percent": {"Ag 4d": 59, "F 2p": 37, "the rest": 4}, "shares_of_the_highest_filled_state_percent": {"Ag 4d": 61, "F 2p": 37, "the rest": 2}, "shares_of_the_lowest_empty_state_percent": {"Ag 4d": 59, "F 2p": 36, "the rest": 5}}, "structure": {"cell": {"a": 10.137, "b": 6.574, "c": 8.71, "beta": 91.14}, "sites": [["Ag", "2a", 0, 0, 0], ["Ag", "4i", 0.3254, 0, 0.1218], ["Ag", "4i", 0.2513, 0, 0.8105], ["In", "4h", 0, 0.2463, 0.5], ["F", "4i", 0.1087, 0, 0.4132], ["F", "4i", 0.395, 0, 0.5866], ["F", "8j", 0.1281, 0.2361, 0.0799], ["F", "8j", 0.117, 0.2467, 0.6931]], "relaxed_in": "r²SCAN", "starting_structure": "a calculated one from the Alexandria database"}, "ground_state": {"method": "r²SCAN", "program": "our DFT code", "energy_above_hull_meV_per_atom": 61, "magnetic_order": "antiferromagnetic"}, "notes_on_the_results": {"notes": ["The remaining notes are on the crystal's structure and ground state.", "The crystal's relaxation moved far from the starting structure.", "Without a U, the gap in r²SCAN of a compound with moments on an open d shell can be several times too narrow."]}, "run_times": {"this_property": ["Our DFT code, r²SCAN single point with density of states (38 atoms, 72 k-points, 360-point k-mesh for the density of states, spin-polarised): 4.8 min on 16 vCPUs (AMD EPYC)."]}}